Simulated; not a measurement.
{"reaction": "Zr(NHiPr)(NMe2)3 → Zr(NH2)(NMe2)3 + propene", "what": "Loss of an alkene from NHiPr in tris(dimethylamido)(isopropylamido)zirconium, in the gas", "ligands": {"NHiPr": "isopropylamido", "NMe2": "dimethylamido", "NH2": "amido"}, "about": "Each species is calculated as one uncharged molecule in vacuum, in its lowest form found, whatever its form in a real solid, liquid or vapour. Molecules are chosen to fill series, and some have never been made.", "series": ["Loss of an alkene from NHiPr in M(NHiPr)(NMe2)3, in the gas", "Loss of an alkene from X in Zr(NMe2)3X, in the gas"], "method": {"program": "The DFT code, in Gaussian basis sets, with all electrons and scalar relativity (X2C).", "structures": "Shapes, conformers and spins were searched with the learned potential OrbMol-v2. The lowest few of each spin were then relaxed in PBE0-D3(BJ), which also gave the harmonic vibrations. That used x2c-TZVPPall on C and H, and the energies' basis on other atoms.", "energies": "Single points on those structures, each with a search for lower electronic states, in x2c-TZVPPall (quadruple zeta from K on) with added diffuse functions, and with no counterpoise correction. Open shells are unrestricted, and so is a singlet where that lowers it. Each species has the spin that is lowest in ωB97M-V, which is the main method. ωB97M(2) is a double hybrid.", "CCSD(T)": "On restricted Hartree–Fock orbitals, in x2c-TZVPPall, plus MP2's change on going to x2c-QZVPPall with added diffuse functions. Hf to Hg instead have cc-pwCVTZ-PP and cc-pwCVQZ-PP, with core potentials. The valence is correlated, with any shells just under it, and the rest is frozen. It isn't extrapolated to a complete basis.", "thermal_terms": "An ideal gas at 1 bar, of rigid rotors with PBE0-D3(BJ)'s unscaled harmonic vibrations. The entropy of modes under about 100 cm⁻¹ is damped by Grimme's formula. Only one conformer counts, so entropies and free energies of floppy molecules are rough. All the methods share these terms, and the spin–orbit shift.", "charges_and_bond_orders": "Intrinsic charges and spin populations come from the DFT code's own form of intrinsic atomic orbitals, and bond orders are Wiberg–Mayer indices in similar orbitals.", "spin_orbit_coupling": "Its shift is that of self-consistent two-component PBE0, in a triple-zeta basis with spin–orbit core potentials on heavy atoms. A light degenerate radical has its first-order lowering instead, and a free F, Cl or Br atom has its hydride's shift plus that lowering (an atom's from the DFT code's built-in PBE atom)."}, "check_against_measurements": "This kind of step is unchecked, as the check had no such case. On 16 measured enthalpies of reductive elimination (of H2, CH4, SiH4 or a halogen, mostly from groups 13 and 14), ωB97M-V is off by a mean of 11 kJ/mol (3.7%), and passes the marks that were set beforehand.", "check_of_the_search": "Of 139 random reactions that were searched again, with 2.5 times the effort and other random starts, 0 of 263 species and 2 of 32 saddles came out over 4 kJ/mol lower. The largest fall in a barrier was 41 kJ/mol (13%). The reaction enthalpies moved by a mean of 0.1 kJ/mol (0.04%). That leaves out 1 whose repeat hadn't ended.", "products_less_reactants": {"enthalpy_at_298_K_kJ_per_mol": {"ωB97M-V": 69.5, "PBE0-D3(BJ)": 80.6, "r²SCAN-D4": 71.7, "ωB97M(2)": 72.7, "CCSD(T)": 70.0}, "agreement": "The 5 values agree on its sign. They span 11 kJ/mol, or 16% of ωB97M-V's.", "its_parts_kJ_per_mol": {"ωB97M-V electronic energy": 81.4, "spin–orbit shift": 0.0, "PBE0-D3(BJ) zero-point energy": -15.6, "heating to 298 K": 3.7}, "PBE0-D3(BJ)_entropy_at_298_K_J_per_mol_K": 199, "ωB97M-V_Gibbs_energy_at_1_bar_kJ_per_mol": {"298 K": 10, "500 K": -32, "700 K": -74}, "D3(BJ)_dispersion's_part_of_PBE0's_value_kJ_per_mol": 19.8}, "barrier": {"path": "One step, in the reactant's spin, in which a hydrogen moves from the alkyl group's second carbon to the ligand's donor atom, whose bond to that group breaks. No other mechanism was searched, and one may be faster.", "search": "It's the lowest found in 48 tries with the learned potential OrbMol-v2, refined in PBE0-D3(BJ). Only the potential's own saddle, which lies close by, was followed downhill to both sides.", "check_against_measurements": "This kind of step is unchecked, as the check had no such case. A check on 9 measured activation energies (of β-hydride elimination from alkyls of B, Al and Ga, and of the decay of SiH4, Si2H6 and GeH4) missed its marks, as only 5 gave a saddle in PBE0. With ωB97M-V added for such saddles, 9 of the same cases give one, and ωB97M-V is off by a mean of 10 kJ/mol (6.3%), and most on Si2H6, whose saddle lies under its products. Its changes between like molecules are 83% off, and too few are clear for a verdict.", "from_the_separate_reactants_to_the_saddle_without_tunnelling": {"enthalpy_at_298_K_kJ_per_mol": {"ωB97M-V": 281.0, "PBE0-D3(BJ)": 271.5, "r²SCAN-D4": 266.5, "ωB97M(2)": 281.9, "CCSD(T)": 279.7}, "agreement": "The 5 values agree on its sign. They span 15 kJ/mol, or 6% of ωB97M-V's.", "its_parts_kJ_per_mol": {"ωB97M-V electronic energy": 295.6, "spin–orbit shift": 0.0, "PBE0-D3(BJ) zero-point energy": -13.5, "heating to 298 K": -1.1}, "PBE0-D3(BJ)_entropy_at_298_K_J_per_mol_K": -8, "ωB97M-V_Gibbs_energy_at_1_bar_kJ_per_mol": {"298 K": 284, "500 K": 285, "700 K": 286}, "D3(BJ)_dispersion's_part_of_PBE0's_value_kJ_per_mol": -2.6}, "saddle_in_PBE0-D3(BJ)": {"imaginary_wavenumber_cm⁻¹": 940, "breaking": [{"bond": "C–H", "length_Å": 1.721, "order": 0.3}, {"bond": "N–C", "length_Å": 1.536, "order": 0.89}], "forming": [{"bond": "N–H", "length_Å": 1.148, "order": 0.57}], "moving_hydrogen's_intrinsic_charge_e": 0.27, "centre's_intrinsic_charge_e": 1.38, "atoms_Å": "Zr 0.000 0.000 0.000; C -2.742 0.964 1.733; C -2.633 -0.521 2.001; C -2.495 -0.832 3.458; N -1.274 -1.017 1.486; H -2.639 1.210 0.669; H -3.713 1.333 2.065; H -1.977 1.493 2.308; H -3.400 -1.056 1.420; H -2.821 -1.842 3.717; H -1.009 -0.980 2.602; H -2.955 -0.103 4.128; H -1.365 -2.016 1.323; C -1.260 1.972 -2.179; N -1.047 0.675 -1.597; C -1.839 -0.360 -2.221; H -1.006 1.978 -3.248; H -2.308 2.291 -2.091; H -0.637 2.722 -1.689; H -1.587 -0.486 -3.283; H -1.671 -1.331 -1.734; H -2.915 -0.154 -2.151; C 0.395 2.722 1.165; N 1.053 1.454 0.948; C 2.391 1.440 1.482; H 0.944 3.546 0.690; H 0.300 2.954 2.234; H -0.616 2.722 0.747; H 2.881 0.486 1.284; H 2.394 1.602 2.568; H 3.010 2.228 1.031; C 1.443 -2.158 -1.823; N 1.218 -1.512 -0.557; C 1.978 -2.104 0.520; H 1.180 -3.224 -1.786; H 2.497 -2.093 -2.126; H 0.845 -1.688 -2.606; H 1.749 -1.621 1.478; H 1.745 -3.170 0.641; H 3.061 -2.012 0.360"}}, "rates": {"method": "Transition-state theory for this one path, with no tunnelling or recrossing. It's capped where the step or its reverse would outrun the collisions of hard spheres 5 Å across. It's the forward rate alone, in the high-pressure limit, so a small molecule at a reactor's pressure can be far slower, and a surface far faster. The rates aren't checked against measurements, and an error of 10 kJ/mol changes one 8-fold at 300 °C. The methods share their entropies, whose error can be tenfold too, and isn't in the spread.", "200 °C": {"log10_of_the_rate_per_s": {"ωB97M-V": -18.4, "PBE0-D3(BJ)": -17.4, "r²SCAN-D4": -16.8, "ωB97M(2)": -18.5, "CCSD(T)": -18.3}, "spread_across_methods_in_powers_of_ten": 1.7, "in_ωB97M-V": {"set_by": "the saddle", "ΔH_kJ_per_mol": 281, "log10_of_the_prefactor_of_exp(−ΔH/RT)_per_s": 12.6}}, "300 °C": {"log10_of_the_rate_per_s": {"ωB97M-V": -12.9, "PBE0-D3(BJ)": -12.1, "r²SCAN-D4": -11.6, "ωB97M(2)": -13.0, "CCSD(T)": -12.8}, "spread_across_methods_in_powers_of_ten": 1.4, "in_ωB97M-V": {"set_by": "the saddle", "ΔH_kJ_per_mol": 281, "log10_of_the_prefactor_of_exp(−ΔH/RT)_per_s": 12.7}}, "400 °C": {"log10_of_the_rate_per_s": {"ωB97M-V": -9.0, "PBE0-D3(BJ)": -8.3, "r²SCAN-D4": -7.9, "ωB97M(2)": -9.1, "CCSD(T)": -8.9}, "spread_across_methods_in_powers_of_ten": 1.2, "in_ωB97M-V": {"set_by": "the saddle", "ΔH_kJ_per_mol": 281, "log10_of_the_prefactor_of_exp(−ΔH/RT)_per_s": 12.7}}}, "species": [{"species": "Zr(NHiPr)(NMe2)3", "name": "tris(dimethylamido)(isopropylamido)zirconium", "formula": "C9H26N4Zr", "spin": "singlet", "starts_relaxed": {"by the learned potential": 48, "by DFT, until clearly higher": 2}, "in_PBE0-D3(BJ)": {"bonds_to_the_centre": [{"ligand": "NHiPr", "count": 1, "distances_Å": {"Zr–N": 2.057}, "bond_order": 0.99, "relaxed_force_constant_N_per_m": 267, "ligand's_intrinsic_charge_e": -0.35}, {"ligand": "NMe2", "count": 2, "distances_Å": {"Zr–N": 2.041}, "bond_order": 0.97, "relaxed_force_constant_N_per_m": 280, "ligand's_intrinsic_charge_e": -0.33}, {"ligand": "NMe2", "count": 1, "distances_Å": {"Zr–N": 2.064}, "bond_order": 0.9, "relaxed_force_constant_N_per_m": 264, "ligand's_intrinsic_charge_e": -0.37}], "angles_degrees": {"N–Zr–N": [107, 108, 109, 111, 112]}, "centre's_charge_e": {"intrinsic": 1.39, "Bader": 2.4}, "dipole_moment_D": 0.37, "highest_filled_level_eV": -5.68, "orbital_gap_eV": 5.36, "zero_point_energy_kJ_per_mol": 927.1, "entropy_at_298_K_J_per_mol_K": 648, "strongest_harmonic_infrared_bands_[cm⁻¹,km/mol]": [[982, 361], [1287, 212], [2958, 447], [2965, 364], [2996, 196]], "atoms_Å": "Zr 0.000 0.000 0.000; C -2.469 0.916 2.211; C -2.260 -0.587 2.256; C -1.779 -1.023 3.634; N -1.338 -0.989 1.211; H -2.834 1.231 1.230; H -3.195 1.235 2.960; H -1.526 1.434 2.409; H -3.236 -1.063 2.076; H -1.625 -2.104 3.669; H -0.827 -0.539 3.866; H -2.501 -0.759 4.412; H -1.276 -2.001 1.173; C -0.167 1.428 -2.564; N -0.983 0.646 -1.668; C -2.343 0.521 -2.116; H -0.094 0.973 -3.563; H -0.556 2.449 -2.694; H 0.857 1.526 -2.179; H -2.405 0.030 -3.098; H -2.922 -0.074 -1.407; H -2.832 1.502 -2.217; C 0.253 2.973 0.807; N 0.813 1.653 0.931; C 1.996 1.650 1.751; H 0.972 3.684 0.371; H -0.054 3.384 1.781; H -0.631 2.964 0.164; H 2.422 0.646 1.827; H 1.788 1.998 2.774; H 2.781 2.305 1.342; C 1.928 -1.781 -1.783; N 1.451 -1.357 -0.494; C 2.154 -1.993 0.592; H 1.813 -2.866 -1.924; H 2.995 -1.550 -1.922; H 1.372 -1.285 -2.581; H 1.744 -1.683 1.560; H 2.069 -3.089 0.548; H 3.226 -1.747 0.596"}}, {"species": "Zr(NH2)(NMe2)3", "name": "amidotris(dimethylamido)zirconium", "formula": "C6H20N4Zr", "spin": "singlet", "starts_relaxed": {"by the learned potential": 32, "by DFT, until clearly higher": 2}, "in_PBE0-D3(BJ)": {"bonds_to_the_centre": [{"ligand": "NH2", "count": 1, "distances_Å": {"Zr–N": 2.07}, "bond_order": 0.95, "relaxed_force_constant_N_per_m": 262, "ligand's_intrinsic_charge_e": -0.41}, {"ligand": "NMe2", "count": 3, "distances_Å": {"Zr–N": 2.043}, "bond_order": 0.95, "relaxed_force_constant_N_per_m": 265, "ligand's_intrinsic_charge_e": -0.33}], "angles_degrees": {"N–Zr–N": [107, 108, 110, 111, 112]}, "centre's_charge_e": {"intrinsic": 1.41, "Bader": 2.41}, "dipole_moment_D": 0.42, "highest_filled_level_eV": -5.82, "orbital_gap_eV": 5.48, "zero_point_energy_kJ_per_mol": 702.2, "entropy_at_298_K_J_per_mol_K": 582, "strongest_harmonic_infrared_bands_[cm⁻¹,km/mol]": [[410, 146], [982, 375], [1289, 159], [2962, 659], [2997, 293]], "atoms_Å": "Zr 0.000 0.000 0.000; N 1.607 -1.288 -0.212; H 2.558 -1.082 0.059; H 1.583 -2.242 -0.542; C -2.055 -2.051 -0.394; N -1.705 -0.996 0.524; C -2.602 -0.902 1.641; H -2.025 -3.044 0.078; H -1.359 -2.079 -1.244; H -3.060 -1.913 -0.818; H -3.633 -0.691 1.319; H -2.631 -1.834 2.225; H -2.294 -0.097 2.312; C 0.776 0.860 2.693; N 0.481 1.407 1.391; C 0.607 2.838 1.342; H 1.801 1.093 3.018; H 0.090 1.238 3.465; H 0.686 -0.234 2.689; H 0.377 3.204 0.340; H 1.624 3.168 1.599; H -0.078 3.331 2.047; C 0.710 1.404 -2.624; N -0.366 0.985 -1.761; C -1.658 1.259 -2.336; H 0.665 0.908 -3.606; H 0.687 2.488 -2.806; H 1.681 1.162 -2.184; H -1.806 2.335 -2.508; H -1.789 0.757 -3.307; H -2.456 0.917 -1.673"}}, {"species": "propene", "name": "propene", "formula": "C3H6", "smiles": "C=CC", "spin": "singlet"}], "run_times": ["search over shapes, conformers and spins, with the learned potential OrbMol-v2, 3 runs (9 to 40 atoms): 18 to 583 s each on 4 vCPUs (AMD EPYC).", "PBE0-D3(BJ) relaxations and vibrations, in the DFT code, 2 runs (31 to 40 atoms): 309 to 1,012 s each on 16 vCPUs (AMD EPYC).", "single points in four functionals, with PBE0's charges and bond orders, in the DFT code, 3 runs (31 to 40 atoms): 116 to 545 s each on 16 vCPUs (AMD EPYC, Intel Xeon).", "PBE0-D3(BJ) relaxations and vibrations, in the DFT code (9 atoms): 12 s on 4 vCPUs (AMD EPYC).", "single points in four functionals, with PBE0's charges and bond orders, in the DFT code (9 atoms): 27 s on 4 vCPUs (AMD EPYC).", "PBE0 single points without and with spin–orbit coupling, in the DFT code, 2 runs (40 atoms): 42 to 51 s each on 16 vCPUs (AMD EPYC, Intel Xeon).", "CCSD(T) in a triple-zeta basis, and MP2 in a quadruple-zeta one, in the DFT code, 2 runs (40 atoms): 110 to 124 s each on one H200.", "PBE0 single points without and with spin–orbit coupling, in the DFT code (31 atoms): 22 s on 8 vCPUs (AMD EPYC).", "CCSD(T) in a triple-zeta basis, and MP2 in a quadruple-zeta one, in the DFT code (31 atoms): 65 s on one H100.", "PBE0 single points without and with spin–orbit coupling, in the DFT code (9 atoms): 4 s on 4 vCPUs (AMD EPYC).", "CCSD(T) in a triple-zeta basis, and MP2 in a quadruple-zeta one, in the DFT code (9 atoms): 7 s on 8 vCPUs (AMD EPYC).", "search for the saddle point, with the learned potential OrbMol-v2 (40 atoms): 1,706 s on 4 vCPUs (AMD EPYC).", "PBE0-D3(BJ) saddle search and vibrations, in the DFT code (40 atoms): 451 s on 16 vCPUs (AMD EPYC)."]}